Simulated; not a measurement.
{"fragment": "H", "formula": "H", "covered_by": "(Cp)*, 3 in the cell, or 1.9 a nm²", "abbreviations": {"Cp": "cyclopentadienyl, C5H5"}, "face": "Rh(111)", "about": "Part of a network of reactions for the thermal atomic layer deposition of Rh on itself. The slab was cut from the crystal at rev-vdW-DF2's lattice (a = 3.811 Å), and is 6.6 Å thick, with its lowest 50% of atoms held. In rev-vdW-DF2's tests of this slab with Cl, CO and an adatom, a finer k-mesh than the energies' moved an energy of adsorption by up to 0.01 eV (0.6%), a wider cell (where the site was the same) by 0.04 eV (2.1%), and more held layers by 0.06 eV (3.0%), where the percentages are of those energies' mean size. The clean slab has no moment in rev-vdW-DF2, but r²SCAN+rVV10 has a magnetic state that is 3 meV an atom lower, which isn't used.", "method": "Plane-wave PAW DFT in our DFT code. rev-vdW-DF2 made the structures and vibrations, from starts that learned potentials proposed, and r²SCAN+rVV10, optB88-vdW and RPBE are single points on those structures. optB88-vdW is close kin to rev-vdW-DF2, so their agreement shows little. RPBE has no dispersion, so it binds large fragments too weakly, to the slab and to each other. A star marks what is adsorbed. Energies are electronic, with no zero-point energy unless they say so. PET-MAD ran with D3 dispersion. The slab is Rh100, with its lowest 50 atoms held, in a cell of 1.57 nm² by 22.5 Å, with a dipole correction. Its k-mesh is 2×2 shifted for structures and 3×3 for energies, which are extrapolated from a Gaussian smearing of 0.2 eV. Each energy had a search for lower electronic states. rev-vdW-DF2's also tested for a magnet, and the other methods have spin only where it found one. In a bond or a structure the slab's atoms are marked (s) and the layer's (l), and z is from the slab's highest atom under the layer alone. Atoms count as bonded within 1.22 times the sum of their covalent radii plus 0.1 Å, and hollows of different stacking aren't told apart. Wavenumbers are with the slab held still, so by the reduced mass the stretch of a bond to one of its atoms is too low, by up to about half where that atom is much the lighter. The layer is held still too, so the stretch of a heavy atom's bond to one of its light atoms can be several times too low. The layer's copies are spectators, and whatever the equation names is added to them. Every structure has that same count, which stay whole on the slab but are arranged anew, and its energy is taken against the layer alone, as its own search arranged it, which needn't be the lowest way. What is added can squeeze the spectators into the rest of a small cell, which can cost more than on a wide face at this coverage. Only a metal atom that is added, bare or in a complex, may bond to spectators, and not if one of its ligands is their like. Any other bond to one counts as another species, and so as another step. Whether such a layer would form, or last at a process's temperature, isn't tested here.", "the_layer_alone_in_rev-vdW-DF2": {"copies_by_their_bonds": {"C to 1 Rh (×5)": 3}}, "known_errors": ["Against 9 binding energies of H, O and small molecules on Ru, Rh and Ir, derived from measurements, the mean absolute error was 0.33 eV (29% of the mean size) in rev-vdW-DF2, 0.49 (43%) in r²SCAN+rVV10, 0.33 (29%) in optB88-vdW and 0.29 (25%) in RPBE. In rev-vdW-DF2, all of them were too strong. RPBE's error is mostly that of NH₃ and two alkanes, which it binds too weakly or not at all. In rev-vdW-DF2, 7 differences between them of over 0.2 eV (0.61 on average) were 25% off, and 100% had the right sign. So rev-vdW-DF2 missed our pass mark (0.2 eV and 25%, with differences under 50% off and 85% right in sign). Trends between faces are barely tested. No measured case had a halogen, a precursor or a large ligand, or was on Mo or a compound.", "That check is of clean faces. Among spectators only two values were checked, water's binding among O on Ru and CO's barrier to burning among O on Rh (with 0.44 of a layer, against the measured 0.5), and the mean absolute error was 0.18 eV (20% of the mean size) in rev-vdW-DF2, 0.33 (37%) in r²SCAN+rVV10, 0.18 (21%) in optB88-vdW and 0.27 (30%) in RPBE. These are too few for a pass.", "A lower arrangement may exist. A fragment that is no step's reactant has seldom had such a start.", "Of 161 random states and tops on covered faces, a search twice as long from another seed found one lower by over 0.1 eV for 29 (18%), by 1.12 eV at most, and only a higher one for 25. It found one for 1 of the 2 that had none.", "In 14 random cases with no spin in the narrower cells, VASP's r²SCAN+rVV10 gave the saddles' heights over their two ends within 0.008 eV of this program's on average (1.0% of their mean size), and 0.04 eV at worst."], "search": "The learned potential PET-MAD relaxed 56 starts, and then 32 changes to the lowest. Another learned potential relaxed the lowest again. DFT relaxed 4 of the proposed structures.", "reaction": "0.5 H2(g) → H*", "its_energy_eV": {"covered": {"rev-vdW-DF2": -0.5, "r²SCAN+rVV10": -0.61, "optB88-vdW": -0.43, "RPBE": -0.34, "range": "0.27 eV, 57% of their mean size (0.18 eV without RPBE)", "signs": "agree"}, "clean": {"rev-vdW-DF2": -0.52, "r²SCAN+rVV10": -0.64, "optB88-vdW": -0.46, "RPBE": -0.37}}, "rise_from_the_clean_face_eV": {"rev-vdW-DF2": 0.02, "r²SCAN+rVV10": 0.02, "optB88-vdW": 0.03, "RPBE": 0.03, "range": "0.01 eV, of values near zero (0.01 eV without RPBE)", "signs": "too near zero to tell"}, "in_rev-vdW-DF2": {"bonded": "H to 3 Rh", "bonded_on_the_clean_face": "H to 3 Rh", "bonds_to_the_slab_Å": {"H1–Rh(s)": [1.85, 1.85, 1.87]}, "bader_charge_e": -0.18, "work_function_eV": {"the_layer_alone": 4.02, "with_it": 4.01}, "wavenumbers_cm-1": "728 756 1092", "to_the_nearest_spectators_Å": ["H1–H(l) 3.12", "H1–H(l) 4.11", "H1–H(l) 4.62"], "structure_Å": "H1 0.00 0.00 0.83; Rh(s) -0.04 -1.58 -0.17; Rh(s) -1.37 0.77 -0.16; Rh(s) 1.36 0.79 -0.15; H(l) 0.54 -2.66 2.37; H(l) -3.24 2.00 2.35; H(l) 1.35 4.12 2.43"}, "notes": ["Some of the clean face's values are from a cell of another width."], "run_times": ["a search for a fragment's layers with the learned potential PET-MAD (160 atoms): 1,438 s on 16 vCPUs (AMD EPYC).", "anneals by molecular dynamics, and relaxations with a learned potential, and not DFT (130 atoms): 100 s on one shared H100.", "relaxations with a learned potential, and not DFT, 2 runs (130 to 131 atoms): 1 to 2 s each on one shared H100.", "rev-vdW-DF2 relaxation of a slab in our DFT code, 8 runs (130 to 131 atoms): 118 to 199 s each on 16 vCPUs (AMD EPYC).", "rev-vdW-DF2 single point on a slab in our DFT code, with a search for lower electronic states, 4 runs (130 to 131 atoms): 82 to 1,134 s each on 16 vCPUs (AMD EPYC).", "a search for a fragment's poses with the learned potential PET-MAD (101 atoms): 57 s on 16 vCPUs (AMD EPYC).", "a search for a fragment's poses among spectators with the learned potential PET-MAD (131 atoms): 311 s on 16 vCPUs (AMD EPYC).", "r²SCAN+rVV10 single point on a slab in our DFT code, with a search for lower electronic states, 2 runs (130 to 131 atoms): 391 to 442 s each on 16 vCPUs (AMD EPYC).", "optB88-vdW single point on a slab in our DFT code, with a search for lower electronic states, 2 runs (130 to 131 atoms): 140 to 154 s each on 16 vCPUs (AMD EPYC).", "RPBE single point on a slab in our DFT code, with a search for lower electronic states, 2 runs (130 to 131 atoms): 116 to 123 s each on 16 vCPUs (AMD EPYC).", "rev-vdW-DF2 force constants of an adsorbate by finite differences in our DFT code (131 atoms): 224 s on 16 vCPUs (AMD EPYC)."]}